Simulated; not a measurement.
{"step": "Pt(CH3)2(CO)2* → Pt(CH3)2(CO)* + CO*", "covered_by": "Si*, 25 in the cell, or 15.8 a nm²", "face": "PtSi(011)", "about": "Part of a network of reactions for the thermal atomic layer deposition of PtSi on itself. The slab was cut from the crystal at rev-vdW-DF2's lattice (a = 5.657, b = 3.626, c = 5.967 Å), and is 8.2 Å thick, with its lowest 50% of atoms held and Si outermost. In rev-vdW-DF2 it had the lowest surface energy of 37 endings of 9 low-index faces that aren't polar, each in its smallest cell, at chemical potentials midway between those of the film's equilibria with its two neighbouring solids. In rev-vdW-DF2's tests of this slab with Cl, CO and an adatom, a finer k-mesh than the energies' moved an energy of adsorption by up to 0.02 eV (1.4%), and more held layers by 0.11 eV (9.7%), where the percentages are of those energies' mean size.", "method": "Plane-wave PAW DFT in our DFT code. rev-vdW-DF2 made the structures and vibrations, from starts that learned potentials proposed, and r²SCAN+rVV10, optB88-vdW and RPBE are single points on those structures. optB88-vdW is close kin to rev-vdW-DF2, so their agreement shows little. RPBE has no dispersion, so it binds large fragments too weakly, to the slab and to each other. A star marks what is adsorbed. Energies are electronic, with no zero-point energy unless they say so. PET-MAD ran with D3 dispersion. The slab is Pt48Si48, with its lowest 48 atoms held, in a cell of 1.58 nm² by 30 Å, with a dipole correction. Its k-mesh is 2×2 shifted for structures and 2×2 shifted for energies, which are extrapolated from a Gaussian smearing of 0.2 eV. Each energy had a search for lower electronic states. rev-vdW-DF2's also tested for a magnet, and the other methods have spin only where it found one. In a bond or a structure the slab's atoms are marked (s) and the layer's (l), and z is from the slab's highest atom under the layer alone. Atoms count as bonded within 1.22 times the sum of their covalent radii plus 0.1 Å, and hollows of different stacking aren't told apart. Wavenumbers are with the slab held still, so by the reduced mass the stretch of a bond to one of its atoms is too low, by up to about half where that atom is much the lighter. The layer is held still too, so the stretch of a heavy atom's bond to one of its light atoms can be several times too low. The layer serves as the surface. Its atoms stay near their places in the lowest arrangement found in which all touch the slab, and none of the slab's moves by over about 1.8 Å. Each energy is taken against that layer alone. Whatever the equation names is added to the whole layer. Whether such a layer would form, or last at a process's temperature, isn't tested here. Each reactant and product is at its lowest found, in a cell of its own with the whole layer.", "the_layer_alone_in_rev-vdW-DF2": {"copies_by_their_bonds": {"Si to 1 Pt and 1 Si": 13, "Si to 1 Si": 7, "Si to 1 Pt and 2 Si": 2, "Si to 2 Pt and 1 Si": 2, "no bond to the slab": 1}, "contacts_of_bonding_length_between_copies": {"Si–Si": 39}, "it_rebuilds_the_face": "It moves atoms of the slab by up to about 0.8 Å."}, "search": "The learned potential PET-MAD began 18 scans and 40 guesses with the bonds half made, and refined the lowest. DFT tried 3 of its lowest paths, and a lower one may exist. Moves between sites are taken to be faster than the step.", "known_errors": ["Against 15 barriers of small molecules on Ru, Rh, Ir and NiAl, derived from measurements (three are those of functionals that match molecular beams, one of them RPBE), the mean absolute error was 0.41 eV (46% of the mean size) in rev-vdW-DF2, 0.50 (55%) in r²SCAN+rVV10, 0.35 (39%) in optB88-vdW and 0.16 (18%) in RPBE. On average rev-vdW-DF2 put the 7 from the gas 0.56 eV (77%) too low, the 5 splittings on the surface 0.29 eV (31%) too low and the 3 recombinations 0.28 eV (22%) too high. In rev-vdW-DF2, 29 differences between them of over 0.2 eV (0.87 on average) were 58% off, and 86% had the right sign. So rev-vdW-DF2 missed our pass mark (0.2 eV and 25%, with differences under 50% off and 85% right in sign). RPBE met it. Trends between faces are barely tested. No measured case had a halogen, a precursor or a large ligand, or was on Mo or a silicide.", "In all 26 whole reactions that were checked against tabulated enthalpies (of metal halides, carbonyls and RuO₄), all four methods put the way from the gaseous precursor to the film too far uphill, by a mean 1.6 to 1.9 eV a molecule (47% to 57% of the mean size). Their spread doesn't show this error, and how it's shared among the steps is unknown.", "That check is of clean faces. Among spectators only two values were checked, water's binding among O on Ru and CO's barrier to burning among O on Rh (with 0.44 of a layer, against the measured 0.5), and the mean absolute error was 0.18 eV (20% of the mean size) in rev-vdW-DF2, 0.33 (37%) in r²SCAN+rVV10, 0.18 (21%) in optB88-vdW and 0.27 (30%) in RPBE. These are too few for a pass.", "A lower arrangement may exist. A fragment that is no step's reactant has seldom had such a start.", "Of 161 random states and tops on covered faces, a search twice as long from another seed found one lower by over 0.1 eV for 29 (18%), by 1.12 eV at most, and only a higher one for 25. It found one for 1 of the 2 that had none.", "In 14 random cases with no spin in the narrower cells, VASP's r²SCAN+rVV10 gave the saddles' heights over their two ends within 0.008 eV of this program's on average (1.0% of their mean size), and 0.04 eV at worst."], "outcome": "The top is a saddle that was converged on DFT's forces, with a negative curvature along its mode. DFT relaxations from its two sides gave the structures before and after it. Those could stop at 0.05 eV/Å, so either may be a shelf and no true minimum.", "top_above_the_reactants_eV": {"covered": {"rev-vdW-DF2": 0.5, "r²SCAN+rVV10": 0.51, "optB88-vdW": 0.49, "RPBE": 0.59, "range": "0.10 eV, 19% of their mean size (0.02 eV without RPBE)"}, "clean": {"rev-vdW-DF2": 0.52, "r²SCAN+rVV10": 0.4, "optB88-vdW": 0.61, "RPBE": 0.62}}, "top_above_the_free_molecule_eV": {"covered": {"rev-vdW-DF2": -0.59, "r²SCAN+rVV10": -0.65, "optB88-vdW": -0.84, "RPBE": 0.61, "range": "1.45 eV, 216% of their mean size (0.25 eV without RPBE)", "signs": "differ, but only by RPBE's"}, "clean": {"rev-vdW-DF2": -0.83, "r²SCAN+rVV10": -1.23, "optB88-vdW": -0.83, "RPBE": 0.42}}, "rise_of_the_top_from_the_clean_face_eV": {"rev-vdW-DF2": 0.24, "r²SCAN+rVV10": 0.58, "optB88-vdW": -0.01, "RPBE": 0.19, "range": "0.59 eV, 231% of their mean size (0.59 eV without RPBE)", "signs": "too near zero to tell"}, "rates": {"about": "By transition-state theory, at kT/h over the highest in free energy of the top and the two sides, with no tunnelling, diffusion or count of equivalent paths. Where two fragments meet, a constant is per site, and is to be multiplied by both coverages. The adsorbate's atoms vibrate harmonically on a rigid slab, with imaginary modes and those under 50 cm⁻¹ raised to that, which understates the entropy of what is loosely bound. They leave out the layer's own vibrations and the entropy of its arrangements. The products apart have no energy here, so no rise to them is counted.", "°C": [200, 300, 400], "forward": {"rev-vdW-DF2_zero_point_change_to_the_top_eV": -0.07, "rev-vdW-DF2_prefactor_over_the_top_at_300_°C_per_s": "3.3e+13", "log10_rate_constant_per_s": {"rev-vdW-DF2": [8.9, 9.7, 10.4], "r²SCAN+rVV10": [8.7, 9.6, 10.3], "optB88-vdW": [8.9, 9.8, 10.4], "RPBE": [7.8, 8.9, 9.7], "range": [1.1, 0.9, 0.7], "range_without_RPBE": [0.2, 0.2, 0.1]}}, "from_the_gas": {"about": "Of an ideal gas that is trapped at every collision, and then either leaves or takes this step, on 15 sites a nm².", "collisions_per_site_and_s_at_10_Pa": [4800.0, 4400.0, 4000.0], "log10_chance_per_collision": {"rev-vdW-DF2": [0.0, 0.0, -0.1], "r²SCAN+rVV10": [0.0, 0.0, 0.0], "optB88-vdW": [0.0, 0.0, 0.0], "RPBE": [-10.5, -9.2, -8.3], "range": [10.5, 9.2, 8.3], "range_without_RPBE": [0.0, 0.0, 0.1]}}}, "in_rev-vdW-DF2": {"apart": {"Pt(CH3)2(CO)2*": "Pt to 1 Si", "CO*": "C to 3 Si; O to 1 Si"}, "along_the_path": {"before": {"eV_against_the_top_on_the_structures_mesh": -0.31, "parting_Pt1–C12_Å": 1.97, "bonded": "Pt to 2 Si"}, "top": {"eV_against_the_top_on_the_structures_mesh": 0.0, "parting_Pt1–C12_Å": 2.82, "bonded": "Pt to 2 Si"}, "after": {"eV_against_the_top_on_the_structures_mesh": 0.0, "parting_Pt1–C12_Å": 3.12, "bonded": "Pt to 2 Si"}}, "at_the_top": {"bonds_to_the_slab_Å": {"Pt1–Si(l)": [2.47, 2.51]}, "own_bonds_Å": {"Pt1–C2": 2.15, "Pt1–C6": 2.11, "Pt1–C10": 1.94, "C10–O11": 1.15, "C12–O13": 1.14}, "bader_charge_e": -0.5, "bader_charges_e": {"Pt1": 0.02, "C2": -0.14, "C6": -0.17, "C10": 1.0, "O11": -1.12, "C12": 1.08, "O13": -1.14}, "work_function_eV": {"the_layer_alone": 4.58, "with_it": 4.8}, "wavenumbers_cm-1": "33i 20 36 46 59 66 78 85 90 94 109 121 139 173 193 270 394 436 458 479 527 752 782 813 823 1174 1215 1400 1406 1413 1425 2004 2049 2924 2949 3000 3010 3038 3053", "structure_Å": "Pt1 0.00 0.00 4.29; C2 1.46 -0.94 5.56; H3 2.44 -0.50 5.38; H4 1.15 -0.76 6.60; H5 1.50 -2.03 5.38; C6 1.12 1.74 4.67; H7 0.83 2.61 4.06; H8 2.20 1.57 4.53; H9 0.97 2.00 5.73; C10 -1.14 -1.56 4.44; O11 -1.84 -2.42 4.75; C12 -1.62 0.82 6.44; O13 -1.48 1.86 6.89; Si(l) 1.31 -0.44 2.20; Si(l) -1.52 1.21 2.76"}}, "doubts": ["Some of these results are doubtful; see the notes after them."], "notes_on_the_results": {"doubts": ["Pt(CH3)2(CO)2* moves distant atoms of the slab or the layer by up to 0.64 Å, so its energy may include a change of the face itself.", "On PET-MAD 23 of 112 starts of Pt(CH3)2(CO)2* on the clean face broke up, so it may split as it lands. Its state is only the lowest that stayed whole.", "CO* moves distant atoms of the slab or the layer by up to 0.66 Å, so its energy may include a change of the face itself.", "The top moves distant atoms of the slab or the layer by up to 0.63 Å, so its energy may include a change of the face itself."]}, "run_times": ["a search for a fragment's layers with the learned potential PET-MAD (124 atoms): 2,722 s on 16 vCPUs (AMD EPYC).", "anneals by molecular dynamics, and relaxations with a learned potential, and not DFT (121 atoms): 119 s on one shared H100.", "relaxations with a learned potential, and not DFT (121 atoms): 1 s on one shared H100.", "rev-vdW-DF2 relaxation of a slab in our DFT code, 5 runs (121 atoms): 138 to 410 s each on 16 vCPUs (AMD EPYC, Intel Xeon).", "rev-vdW-DF2 single point on a slab in our DFT code, with a search for lower electronic states, 4 runs (121 to 134 atoms): 53 to 506 s each on 16 vCPUs (AMD EPYC).", "a search for a fragment's poses with the learned potential PET-MAD (134 atoms): 1,891 s on 16 vCPUs (Intel Xeon).", "a search for a step's saddles with the learned potential PET-MAD (134 atoms): 1,523 s on 16 vCPUs (AMD EPYC).", "rev-vdW-DF2 search for a saddle and its ends in our DFT code, with the learned potential PET-MAD choosing the steps (134 atoms): 1,446 s on 16 vCPUs (AMD EPYC).", "r²SCAN+rVV10 single point on a slab in our DFT code, with a search for lower electronic states, 2 runs (121 to 134 atoms): 326 to 554 s each on 16 vCPUs (AMD EPYC, Intel Xeon).", "optB88-vdW single point on a slab in our DFT code, with a search for lower electronic states, 2 runs (121 to 134 atoms): 74 to 203 s each on 16 vCPUs (Intel Xeon).", "RPBE single point on a slab in our DFT code, with a search for lower electronic states, 2 runs (121 to 134 atoms): 49 to 65 s each on 16 vCPUs (AMD EPYC).", "rev-vdW-DF2 force constants of an adsorbate by finite differences in our DFT code, 3 runs (134 atoms): 694 to 1,985 s each on 16 vCPUs (AMD EPYC, Intel Xeon)."]}